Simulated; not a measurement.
{"formula": "C14H19N7", "space_group": "P-1", "property": "effective masses", "method": {"name": "r²SCAN+rVV10 without spin–orbit coupling or phonons, as the bare bands' conductivity masses, averaged over each edge's carriers at 300 K", "program": "The DFT code and BoltzTraP2 26.3.1"}, "notes": ["A carrier's mass is the harmonic mean over directions.", "The distance to the next band is the least at one k-point, among the states within 0.1 eV of the edge.", "A density-of-states mass gives the effective density of states at 300 K, and can lie under the conductivity mass where a band isn't parabolic.", "Coordinates of k are in the reciprocal axes of the conventional cell.", "The remaining notes are on the crystal's structure and ground state.", "In a crystal of molecules, the gap in r²SCAN+rVV10 was typically 35 to 45% narrower than by G₀W₀ in our tests."], "structure": {"cell": {"a": 8.594, "b": 9.251, "c": 10.009, "alpha": 80.11, "beta": 66.04, "gamma": 87.67}, "sites": [["C", "2i", 0.0346, 0.454, 0.2189], ["C", "2i", 0.0842, 0.8552, 0.1107], ["C", "2i", 0.0887, 0.8044, 0.9872], ["C", "2i", 0.1617, 0.7514, 0.4314], ["C", "2i", 0.1824, 0.7235, 0.5783], ["C", "2i", 0.2019, 0.4419, 0.1221], ["C", "2i", 0.2367, 0.2932, 0.1527], ["C", "2i", 0.2626, 0.7892, 0.9021], ["C", "2i", 0.2874, 0.2997, 0.4726], ["C", "2i", 0.3097, 0.9159, 0.1971], ["C", "2i", 0.3186, 0.1489, 0.4828], ["C", "2i", 0.353, 0.1139, 0.6077], ["C", "2i", 0.3737, 0.2597, 0.79], ["C", "2i", 0.4423, 0.6896, 0.257], ["H", "2i", -0.0173, 0.784, 0.9608], ["H", "2i", 0.0198, 0.1139, 0.7943], ["H", "2i", 0.0488, 0.4544, 0.7609], ["H", "2i", 0.0672, 0.8357, 0.4382], ["H", "2i", 0.1105, 0.6513, 0.4158], ["H", "2i", 0.2305, 0.8243, 0.5932], ["H", "2i", 0.2222, 0.9982, 0.2492], ["H", "2i", 0.2539, 0.3704, 0.3911], ["H", "2i", 0.2699, 0.6353, 0.5808], ["H", "2i", 0.285, 0.5285, 0.0413], ["H", "2i", 0.2875, 0.3421, 0.8436], ["H", "2i", 0.315, 0.0759, 0.411], ["H", "2i", 0.3233, 0.7512, 0.7969], ["H", "2i", 0.3549, 0.2381, 0.1039], ["H", "2i", 0.3424, 0.1564, 0.8685], ["H", "2i", 0.3847, 0.0123, 0.6607], ["H", "2i", 0.4142, 0.5958, 0.3469], ["H", "2i", 0.4342, 0.9689, 0.1276], ["H", "2i", 0.4303, 0.6506, 0.1638], ["N", "2i", 0.0204, 0.6815, 0.7016], ["N", "2i", 0.1012, 0.2185, 0.2601], ["N", "2i", 0.2474, 0.8675, 0.0948], ["N", "2i", 0.3013, 0.3542, 0.5825], ["N", "2i", 0.3226, 0.8041, 0.3103], ["N", "2i", 0.3398, 0.2384, 0.6643], ["N", "2i", 0.359, 0.8276, 0.9673]], "relaxed_in": "r²SCAN+rVV10", "starting_structure": "a measured one from the Crystallography Open Database"}, "values": {"electron_mass_mₑ": 7.1, "electron_masses_by_direction_mₑ": {"at 13° from c": 4.2, "at 13° from the normal to the bc plane": 8.6, "at 5° from the normal to the ac plane": 14}, "electron_density_of_states_mass_mₑ": 6.2, "effective_density_of_conduction_states_at_300_K_per_cm3": 3.9e+20, "conduction_bottom_at": "zone-boundary point k = (0.5, 0, 0.5)", "distance_to_the_next_conduction_band_eV": 0.02, "hole_mass_mₑ": 12, "hole_masses_by_direction_mₑ": {"at 22° from [10−1]": 6.6, "at 13° from [101]": 15, "at 19° from [1−10]": 28}, "hole_density_of_states_mass_mₑ": 7.4, "effective_density_of_valence_states_at_300_K_per_cm3": 5e+20, "valence_top_at": "zone-boundary point k = (0.5, 0, 0)", "distance_to_the_next_valence_band_eV": 0.0}, "ground_state": {"method": "r²SCAN+rVV10", "program": "dft", "energy_above_hull_meV_per_atom": 235, "magnetic_order": "none"}, "notes_on_the_results": {"on_the_method": {"known_error": "We have no test on crystals of molecules or on bands as narrow as its electrons' and holes', whose masses depend strongly on the functional, and whose real carriers often hop as small polarons."}}, "run_times": {"this_property": ["r²SCAN+rVV10 single point with band energies, 5 runs (80 atoms, 18 k-points): from 21 s (bands at 42 k-points) to 2.0 min (bands at 320 k-points) on 16 vCPUs (Intel Xeon), summing to 5.9 min.", "BoltzTraP2, band interpolation and Boltzmann transport (80 atoms, 8 bands, 313 irreducible k-points): 3 s on 4 vCPUs (AMD EPYC).", "Together these used 95 vCPU-minutes."]}}